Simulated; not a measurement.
{"title": "NF₃ breaking its N–F bond, on bare Ru(10-10)", "sort": "an etchant's dissociation", "process": "chemical etching, by neutral molecules or atoms in a vacuum, with no ions, light or solvent", "equation": "the surface + NF₃(g) → F (on 1 Ru) + NF₂ (on 1 Ru)", "notation": "A star marks an atom that is bound to the rest of the solid, a dot a dangling bond, and (g) one molecule or atom in the gas.", "surface": "bare Ru(10-10).", "molecules": ["NF₃, nitrogen trifluoride"], "series": [{"series": "A molecule breaks one of its bonds on a bare surface (the surface: bare Ru(10-10))", "what_changes": "the etchant", "here": "NF₃"}, {"series": "A molecule breaks one of its bonds on a bare surface (the etchant: NF₃)", "what_changes": "the surface and its site", "here": "bare Ru(10-10)"}], "method": {"slab": "The slab was cut from the bulk crystal, with 8 atomic layers. The lowest 4 are held at the bulk's places. For this record DFT relaxed all but the 32 held atoms of the slab's 64 (Ru₆₄), in a periodic cell of 10.79 by 10.07 Å at 122° (0.92 nm²) that is 25 Å high.", "dft": "Plane-wave PAW DFT, with a cutoff of 570 eV (around which the plane waves fade out), a 3×3 mesh of k-points centred on Γ, Gaussian smearing of 0.2 eV and a dipole correction. Each gas is one molecule in a box, at the same cutoff. Structures were converged on r²SCAN+rVV10's own forces, to 0.03 eV/Å unless a doubt says otherwise, by our optimiser, in which a learned potential only chooses the next point. Each energy is then a single point with a search for lower electronic states, magnetic ones included. The values in rev-vdW-DF2 and RPBE are such single points on r²SCAN+rVV10's structures, and not those methods' own minima or saddles. RPBE has no dispersion term, so can put a state that dispersion binds, as it does a large adsorbed molecule, far too high.", "search": "Paths were searched with the potential PET-MAD (PET-MAD-S 1.6, learned from r²SCAN without spin), with D3(BJ) added. From 6 choices of reacting atoms it relaxed 112 poses with the bonds half made, tried to climb from 22 of them to saddles, and drove the bonds from 10 other starts, and found 5 paths, repeats included. The choices were of these sorts: with only F drawn to Ru; with F drawn to Ru and N to Ru. One of the lowest paths was then tried in DFT. A lower path, or another reaction altogether, may exist. Any barrier between the gas and the path's start wasn't searched for in DFT. Beside those counts, a second search from 39 new starts, with another learned potential, offered DFT no further path. The lowest product was sought from poses of the whole gas, and then by 601 relaxations in another learned potential, with the fragments set down at random sites or as in like cases' products. DFT relaxed 4 of the forms that those searches gave. The times that are listed leave out those searches' runs on the potentials.", "zero_point_terms": "They are harmonic, from the vibrations of 5 atoms at and around the reacting bonds, with all the others held."}, "known_errors": ["This sort of step hasn't been checked against measurements. Where 17 saddles from the same search were set against experiments, mostly for small molecules on silicon and metals, r²SCAN+rVV10's energy from the gas was off by 0.38 eV on average (70% of their mean size), and too low in 16. In a related check of 14 measured bonds of H, O, Cl and I atoms to metals, r²SCAN+rVV10 overbound by a mean 12% (28% in the four with a halogen), where RPBE erred by 5%.", "In a random 44 steps with a whole barrier, a harder search from another seed moved that by a mean 0.04 eV (3%), and lowered no highest saddle by over 0.05 eV, but in two it found only a barrier 0.3 or 0.5 eV (5 or 48%) higher. Of eight with a partial or stray path, it lowered one by 1.05 eV (75% of those barriers' mean). Of 11 with no barrier, it gave a saddle in one. ", "Energies are electronic ones, extrapolated to no smearing, with no zero-point, thermal or entropy terms and no spin–orbit coupling. They hold for this slab and coverage, and the slab's size wasn't varied for this case."], "doubts": ["Some of these results are doubtful; see the notes after them."], "reacting_bonds": {"mechanism_searched": "One N–F bond parts. The halves were drawn towards open atoms of the surface, but are free to end anywhere, or to part further.", "site_and_mechanism": "with only F drawn to Ru", "bonds_to_break": ["F66–N65"], "pairs_that_the_search_drew_together": ["Ru57–F66"]}, "outcome": "No barrier was found along this path. DFT followed it downhill to the reacted state. It starts 0.14 eV below the reactants apart, with the gas's nearest atom 3.4 Å from one of the surface's. The lowest product found with no other bond of the gas parted is F (on 2 Ru) + NF₂ (on 2 Ru).", "values": [{"quantity": "barrier from the path's start to its end", "definition": "No saddle was found, in r²SCAN+rVV10. The other methods didn't test that.", "eV": {"r²SCAN+rVV10": 0.0}}, {"quantity": "reaction energy", "definition": "The energy of the path's end less that of the reactants apart. It's negative where the step releases energy. The product is the minimum in which this path ends, and may not be the lowest.", "eV": {"r²SCAN+rVV10": -3.21, "rev-vdW-DF2": -3.1, "RPBE": -2.48}, "agreement": "The slab's 2 methods with dispersion agree on the sign, and span 0.11 eV, or 3% of r²SCAN+rVV10's value. RPBE, without dispersion, has the same sign as r²SCAN+rVV10.", "zero_point_term_to_add_eV": {"r²SCAN+rVV10": -0.04}}, {"quantity": "reaction energy to the lowest product found", "definition": "The energy of the same bond's splitting, to the lowest product of a separate search over sites and conformers, which a learned potential proposed and DFT relaxed. No path to that product was calculated. This case's series take this value. In it N65 is bonded to F67, F68, Ru61 and Ru63; F66 is bonded to Ru57 and Ru59.", "eV": {"r²SCAN+rVV10": -4.06, "rev-vdW-DF2": -3.86, "RPBE": -3.07}, "agreement": "The slab's 2 methods with dispersion agree on the sign, and span 0.20 eV, or 5% of r²SCAN+rVV10's value. RPBE, without dispersion, has the same sign as r²SCAN+rVV10."}], "notes": ["In rev-vdW-DF2 the atoms' moments differ much from r²SCAN+rVV10's in the surface before the step and the path's end.", "In RPBE the atoms' moments differ much from r²SCAN+rVV10's in the surface before the step and the path's end."], "states": {"about": "All of these are r²SCAN+rVV10's, unless a key names another method. An atom's number is its place in the cell, and a bonded neighbour is any atom within about 1.3 times the sum of the covalent radii, which at a saddle can be a mere contact. Energies count from the surface before the step, with any arriving gas far away. Atoms' moments are Hirshfeld's. Where a molecule has no bound empty level, its LUMO is a state of its box. A d band's centre is taken from 10 eV below the Fermi level to 5 eV above. The dipole is the whole cell's, and is positive where its positive end is on top.", "in_order": [{"state": "the surface before the step", "is": "a minimum", "bonded_neighbours_Å": {"Ru57": "8 Ru at 2.60 to 2.70"}, "bader_charges_e": {"Ru57": -0.05}, "moments_muB": {"cell": 0.0, "Ru57": 0.77}, "work_function_eV": 4.86, "d_band_centres_from_the_fermi_level_eV": {"Ru57": -1.68}, "cell's_moment_by_method_muB": {"r²SCAN+rVV10": 0.0, "rev-vdW-DF2": 0.0, "RPBE": 0.0}, "dipole_e_Å": 0.01}, {"state": "the arriving gas", "is": "a molecule of NF₃", "lengths_Å": {"F66–N65": 1.38}, "bonded_neighbours_Å": {"N65": "F67 1.38, F68 1.38, F66 1.38", "F66": "N65 1.38"}, "bader_charges_e": {"N65": 0.88, "F66": -0.29}, "homo_lumo_gap_eV": {"r²SCAN+rVV10": 8.08}}, {"state": "the path's start", "is": "no minimum, but the point from which DFT's free relaxation began, as the potential's search placed it", "energy_eV": -0.14, "lengths_Å": {"F66–N65": 1.39, "Ru57–F66": 3.4}}, {"state": "the path's end", "is": "a minimum", "energy_eV": -3.21, "lengths_Å": {"F66–N65": 3.16, "Ru57–F66": 1.9}, "bonded_neighbours_Å": {"Ru57": "F66 1.90, 8 Ru at 2.62 to 2.76", "N65": "F67 1.38, F68 1.38, Ru59 1.85", "F66": "Ru57 1.90"}, "bader_charges_e": {"Ru57": 0.36, "N65": 0.24, "F66": -0.61, "sum over the atoms from the gas": -0.97}, "moments_muB": {"cell": 0.39, "Ru57": 0.49, "N65": 0.01, "F66": 0.05}, "work_function_eV": 5.5, "dipole_e_Å": -0.31, "other_bonds_since_the_reactants": "Ru59–N65 formed"}]}, "structures": {"about": "Positions in Å of the reacting groups and the atoms that hold them, with the vacuum along +z. The minima and saddles are r²SCAN+rVV10's. The slab is periodic in its plane, so two bonded atoms may be printed a cell apart.", "the path's start": "Ru57 5.39 7.44 13.70; Ru59 8.09 7.44 13.70; N65 6.03 6.74 18.06; F66 5.43 7.55 17.10; F67 5.14 5.70 18.14; F68 5.76 7.43 19.22", "the path's end": "Ru57 5.36 7.44 13.79; Ru59 8.11 7.44 13.80; N65 8.18 7.43 15.65; F66 5.02 7.43 15.66; F67 8.13 6.36 16.52; F68 8.14 8.50 16.52"}, "notes_on_the_results": {"doubts": ["In r²SCAN+rVV10 this slab is slightly lower with weak magnetic moments, which are probably an artefact of the functional."]}, "run_times": ["search for the step's paths with the learned potential PET-MAD and D3(BJ) (68 atoms): 2,499 s on 16 vCPUs (AMD EPYC).", "starts for a second search with the learned potential PET-MAD and D3(BJ) (68 atoms): 276 s on 8 vCPUs (AMD EPYC).", "searches for saddles and their ends with a learned potential, and not DFT (68 atoms): 75 s on one shared H100.", "r²SCAN+rVV10 relaxation, with the learned potential PET-MAD choosing the steps, 7 runs (64 to 68 atoms): 124 to 4,194 s each on 16 vCPUs (AMD EPYC, AMD EPYC 9755, Intel Xeon, Intel Xeon 6975P-C).", "r²SCAN+rVV10 single point, with a search for lower electronic states, 9 runs (64 to 68 atoms): 1,990 to 4,624 s each on 16 vCPUs (AMD EPYC, AMD EPYC 9755, Intel Xeon, Intel Xeon 6975P-C).", "r²SCAN+rVV10 relaxation of a molecule in the DFT code, with the learned potential PET-MAD choosing the steps (4 atoms): 17 s on 8 vCPUs (AMD EPYC).", "r²SCAN+rVV10 single point of a molecule in the DFT code, with a search for lower electronic states (4 atoms): 14 s on 8 vCPUs (AMD EPYC).", "r²SCAN+rVV10 search for saddles and their ends in the DFT code, with the learned potential PET-MAD choosing the steps (68 atoms): 7,063 s on 16 vCPUs (Intel Xeon).", "rev-vdW-DF2 single point, with a search for lower electronic states, 3 runs (64 to 68 atoms): 624 to 796 s each on 16 vCPUs (Intel Xeon, Intel Xeon 6975P-C).", "RPBE single point, with a search for lower electronic states, 3 runs (64 to 68 atoms): 589 to 751 s each on 16 vCPUs (Intel Xeon, Intel Xeon 6975P-C).", "rev-vdW-DF2 single point of a molecule in the DFT code, with a search for lower electronic states (4 atoms): 11 s on 8 vCPUs (AMD EPYC).", "RPBE single point of a molecule in the DFT code, with a search for lower electronic states (4 atoms): 6 s on 8 vCPUs (AMD EPYC).", "r²SCAN+rVV10 force constants by finite differences in the DFT code, 2 runs (64 to 68 atoms): 2,874 to 5,538 s each on 16 vCPUs (Intel Xeon).", "r²SCAN+rVV10 force constants by finite differences in the DFT code (4 atoms): 47 s on 8 vCPUs (AMD EPYC)."]}